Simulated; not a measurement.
{"formula": "NdMn2O5", "space_group": "Pbam", "property": "Raman spectrum", "method": {"name": "harmonic modes at Γ, from force constants by displacements in r²SCAN+U", "program": "Our DFT code, with our own scripts for the modes and their symmetries", "known_error": "In our tests on 11 magnets with a gap, ten of them with a U, half of 62 measured Raman lines were met within 1.2%, and nine in ten within 3.8%."}, "notes": ["Only a few kinds of bond are examined in naming a mode's motion, so it may also stretch others.", "At third order our DFT code takes a magnet only in a GGA without a U, whose gap is usually far too narrow, and the response may then be several times too large.", "The magnetic order has less symmetry than the atoms, and the modes are averaged over its domains, so any splitting that it causes is left out.", "Scattering by magnons is left out.", "Our tests of these vibrations against measurement had no crystal with a partly filled 4f shell in the core.", "The remaining notes are on the crystal's structure and ground state.", "Nd is calculated as trivalent, with its 4f electrons held in the core, so their moment and levels are left out. Its PAW file is pslibrary's, regenerated with an added f projector that was set by agreement with VASP.", "In our tests on oxides, the gap in r²SCAN with a U missed measured ones by 0.5 eV on average, and was about as often too wide as too narrow.", "r²SCAN+U can choose the wrong magnetic order, or give one to a crystal that really has none."], "values": {"lines_allowed_by_symmetry": 48, "strongest_line_cm-1": null, "strongest_line_percent_of_area": null, "strongest_line_efficiency_1e-9_per_cm_per_sr": null, "total_efficiency_1e-9_per_cm_per_sr": null, "lines": [{"frequency_cm-1": 107, "symmetry": "B2g", "kinetic_energy_and_motion": "Nd 86%"}, {"frequency_cm-1": 108, "symmetry": "B3g", "kinetic_energy_and_motion": "Nd 86%"}, {"frequency_cm-1": 119, "symmetry": "Ag", "kinetic_energy_and_motion": "Nd 86%"}, {"frequency_cm-1": 153, "symmetry": "Ag", "kinetic_energy_and_motion": "Nd 91%"}, {"frequency_cm-1": 166, "symmetry": "B1g", "kinetic_energy_and_motion": "Nd 78%, Mn 21%"}, {"frequency_cm-1": 191, "symmetry": "B1g", "kinetic_energy_and_motion": "Nd 97%"}, {"frequency_cm-1": 211, "symmetry": "B3g", "kinetic_energy_and_motion": "Mn 54%, O 36%"}, {"frequency_cm-1": 213, "symmetry": "Ag", "kinetic_energy_and_motion": "Mn 91%"}, {"frequency_cm-1": 216, "symmetry": "B1g", "kinetic_energy_and_motion": "Mn 55%, O 33%"}, {"frequency_cm-1": 227, "symmetry": "B2g", "kinetic_energy_and_motion": "Mn 68%, O 30%"}, {"frequency_cm-1": 237, "symmetry": "Ag", "kinetic_energy_and_motion": "O 82%"}, {"frequency_cm-1": 241, "symmetry": "B2g", "kinetic_energy_and_motion": "Mn 60%, O 37%"}, {"frequency_cm-1": 252, "symmetry": "B1g", "kinetic_energy_and_motion": "O 70%, Mn 24%"}, {"frequency_cm-1": 255, "symmetry": "B3g", "kinetic_energy_and_motion": "Mn 74%, O 25%"}, {"frequency_cm-1": 284, "symmetry": "B3g", "kinetic_energy_and_motion": "O 72%, Mn 26%"}, {"frequency_cm-1": 295, "symmetry": "B2g", "kinetic_energy_and_motion": "O 60%, Mn 35%"}, {"frequency_cm-1": 299, "symmetry": "B3g", "kinetic_energy_and_motion": "O 59%, Mn 40%"}, {"frequency_cm-1": 304, "symmetry": "B2g", "kinetic_energy_and_motion": "O 60%, Mn 38%"}, {"frequency_cm-1": 327, "symmetry": "B1g", "kinetic_energy_and_motion": "Mn 77%, O 21%"}, {"frequency_cm-1": 339, "symmetry": "Ag", "kinetic_energy_and_motion": "Mn 76%, O 21%"}, {"frequency_cm-1": 346, "symmetry": "B3g", "kinetic_energy_and_motion": "O 54%, Mn 45%"}, {"frequency_cm-1": 355, "symmetry": "B2g", "kinetic_energy_and_motion": "O 63%, Mn 37%"}, {"frequency_cm-1": 366, "symmetry": "Ag", "kinetic_energy_and_motion": "O 92%"}, {"frequency_cm-1": 392, "symmetry": "B1g", "kinetic_energy_and_motion": "O 80%, Mn 20%"}, {"frequency_cm-1": 427, "symmetry": "Ag", "kinetic_energy_and_motion": "Mn 60%, O 39%"}, {"frequency_cm-1": 432, "symmetry": "B1g", "kinetic_energy_and_motion": "O 54%, Mn 45%"}, {"frequency_cm-1": 436, "symmetry": "B3g", "kinetic_energy_and_motion": "O 83%, Mn 17%; stretches Mn–O"}, {"frequency_cm-1": 443, "symmetry": "B2g", "kinetic_energy_and_motion": "O 98%; stretches Mn–O"}, {"frequency_cm-1": 450, "symmetry": "B3g", "kinetic_energy_and_motion": "O 84%, Mn 16%; stretches Mn–O"}, {"frequency_cm-1": 458, "symmetry": "B2g", "kinetic_energy_and_motion": "O 64%, Mn 36%; stretches Mn–O"}, {"frequency_cm-1": 471, "symmetry": "Ag", "kinetic_energy_and_motion": "O 97%"}, {"frequency_cm-1": 484, "symmetry": "B2g", "kinetic_energy_and_motion": "O 94%; stretches Mn–O"}, {"frequency_cm-1": 488, "symmetry": "B3g", "kinetic_energy_and_motion": "O 95%; stretches Mn–O"}, {"frequency_cm-1": 499, "symmetry": "B2g", "kinetic_energy_and_motion": "O 95%; stretches Mn–O"}, {"frequency_cm-1": 503, "symmetry": "B1g", "kinetic_energy_and_motion": "O 88%"}, {"frequency_cm-1": 510, "symmetry": "Ag", "kinetic_energy_and_motion": "O 93%"}, {"frequency_cm-1": 521, "symmetry": "B3g", "kinetic_energy_and_motion": "O 93%; stretches Mn–O"}, {"frequency_cm-1": 535, "symmetry": "B1g", "kinetic_energy_and_motion": "O 98%"}, {"frequency_cm-1": 541, "symmetry": "Ag", "kinetic_energy_and_motion": "O 79%, Mn 21%; stretches Mn–O"}, {"frequency_cm-1": 556, "symmetry": "B1g", "kinetic_energy_and_motion": "O 70%, Mn 29%; stretches Mn–O"}, {"frequency_cm-1": 559, "symmetry": "B3g", "kinetic_energy_and_motion": "O 91%; stretches Mn–O"}, {"frequency_cm-1": 568, "symmetry": "B2g", "kinetic_energy_and_motion": "O 93%; stretches Mn–O"}, {"frequency_cm-1": 601, "symmetry": "B1g", "kinetic_energy_and_motion": "O 96%; stretches Mn–O"}, {"frequency_cm-1": 604, "symmetry": "Ag", "kinetic_energy_and_motion": "O 95%; stretches Mn–O"}, {"frequency_cm-1": 623, "symmetry": "Ag", "kinetic_energy_and_motion": "O 92%; stretches Mn–O"}, {"frequency_cm-1": 651, "symmetry": "B1g", "kinetic_energy_and_motion": "O 97%; stretches Mn–O"}, {"frequency_cm-1": 672, "symmetry": "Ag", "kinetic_energy_and_motion": "O 93%; stretches Mn–O"}, {"frequency_cm-1": 676, "symmetry": "B1g", "kinetic_energy_and_motion": "O 89%; stretches Mn–O"}], "optical_modes_by_where_symmetry_allows_them": {"Raman": "13Ag + 13B1g + 11B2g + 11B3g", "infrared": "8B1u + 14B2u + 14B3u", "neither Raman nor infrared": "9Au"}}, "structure": {"cell": {"a": 7.518, "b": 8.65, "c": 5.728}, "sites": [["Nd", "4g", 0.1414, 0.3275, 0], ["Mn", "4e", 0, 0, 0.2577], ["Mn", "4h", 0.0888, 0.6492, 0.5], ["O", "4f", 0, 0.5, 0.2781], ["O", "4g", 0.1566, 0.0515, 0], ["O", "4h", 0.1515, 0.0626, 0.5], ["O", "8i", 0.0977, 0.7943, 0.2494]], "relaxed_in": "r²SCAN+U (U = 1.7 eV on Mn)", "starting_structure": "a measured one from the Crystallography Open Database"}, "ground_state": {"method": "r²SCAN+U", "program": "our DFT code", "energy_above_hull_meV_per_atom": 0, "magnetic_order_without_4f_moments": "antiferromagnetic"}, "notes_on_the_results": {"notes": ["The run for the Raman lines' strengths gave no result.", "A separate calculation of its harmonic spectrum, by frozen waves, found no imaginary mode at its own wavevectors."]}, "run_times": {"this_property": ["Our DFT code, r²SCAN+U finite-difference Γ-point phonons with their ground state (64 atoms, 24 k-points, spin-polarised): 5.7 h on 16 vCPUs (Intel Xeon).", "Our DFT code, PBEsol single point (64 atoms, 12 k-points, spin-polarised): 75 s on 4 vCPUs (AMD EPYC).", "Our DFT code, PBEsol DFPT Raman tensors and χ⁽²⁾ with their ground state, stopped by an error (64 atoms, 24 k-points, spin-polarised): 58 min on 16 vCPUs (Intel Xeon).", "Together these used 107 vCPU-hours."]}}